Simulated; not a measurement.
{"material": "amorphous SiO₂/largely crystalline HfO₂ with an oxide layer of 75% Lu and 25% Pm", "family": "dipole layers between amorphous silica and largely crystalline hafnia", "design": {"dopant": "Pm", "codopant": "Lu", "share": 75}, "added_cations_1e14_per_cm2": {"Lu": 5.44, "Pm": 1.81}, "method": "Learned potentials made this structure. NEP89 quenched the two films, and PET-MAD relaxed them, and then, with every mass set to 25 u, melted the middle of the stack at 5000 K, held it at 3200 K for 4.5 ps, cooled it to 1400 K in 9 ps and then to 100 K, and relaxed it. r²SCAN in our DFT code at 500 eV (PAW, Γ point, dipole correction) then relaxed it for up to 12 steps, towards 0.12 eV/Å. Atoms tagged 0 stayed where the potentials put them, and those tagged 2 moved as one body. The undoped stacks' and crystalline oxides' values were calculated beforehand in our DFT code, with the same PAW files. A threshold shift is the vacuum step of a blank, which is the same stack with a layer of HfO₂, less this stack's. The learned potential is poor for open 4f shells, so it melted La in place of Pm, and only the DFT relaxation tells the two apart. There Pm is trivalent, with its 4f electrons held in the core, so their levels are left out of the gap.", "check_against_measurements": "This method missed its check: for six elements, differences between mean shifts were 0.32 V off, where 0.25 was allowed and predicting no change gives 0.44. That supports a large change's direction, and not its size. The other quantities are unchecked. No measured shift was compared for Lu. No measured shift was compared for Pm.", "limits": "There is no silicon channel, gate metal or fixed charge, and the layer was put at the interface by hand. The potentials have no explicit long-range electrostatics. PET-MAD's energies favour large dipoles more than r²SCAN's do, so it probably exaggerates differences between layers. The slab's free faces can set its gap. The melt's height is fixed by an assumed volume for each oxide, which the added thickness mostly repeats.", "note": "This is one small glass. Its step scatters from glass to glass by 0.6 to 1.2 V, depending on the layer, so only the mean of many is a prediction. A state's shares are as our DFT code divides it among the atoms, and another division would give other shares.", "caution": "Some of these results are doubtful; see the notes after them.", "zero_of_the_shifts": "The blank only adds HfO₂ to HfO₂, which should shift nothing, yet its vacuum step lies 0.26 ± 0.05 V from that of the stack with no layer, for an unknown cause. So the zero of these shifts is unsure by about that much, and those from the blank were mostly more negative than the measured ones.", "threshold_shift_of_all_cells_V": {"mean": -0.288, "standard_error": 0.068, "cells": 128, "mean_from_the_stack_with_no_layer": -0.024}, "r2SCAN": {"vacuum_step_hafnia_less_silica_eV": -1.054, "slab_gap_eV": 3.718, "highest_filled_state_shares": {"Si": 0.01, "O": 0.93, "Hf": 0.01, "Lu": 0.04, "Pm": 0.01}, "lowest_empty_state_shares": {"Si": 0.0, "O": 0.4, "Hf": 0.6, "Lu": 0.0, "Pm": 0.0}, "threshold_shift_V": -0.365, "largest_force_left_eV_per_angstrom": 1.094, "dopants": {"Lu": {"effective_coordination_number": 4.98, "oxygen_bond_angstrom": 2.191, "share_of_its_oxygens_on_Si": 0.56, "share_of_its_oxygens_on_Hf": 0.44}, "Pm": {"effective_coordination_number": 4.91, "oxygen_bond_angstrom": 2.34, "share_of_its_oxygens_on_Si": 0.7, "share_of_its_oxygens_on_Hf": 0.3}}, "Si_O_Si_bridges": 39, "oxygens_on_one_Si": 18, "O_O_bonds": 0}, "structure_from_the_learned_potentials": {"cell_angstrom": [10.5, 10.5, 29.0], "elements": "Si O O Si Si Si Si O O Si Si O Si O O O O O O Si O O Si O O O O Si O Si O Si O O O O O O Si O O O Si O Si O Si Si O Si O Si Si O O Si O O O O O O O Si O Si O O O O O O O O O Hf Hf Hf O O O Hf O Hf O Hf O Hf Hf Hf O O O Hf O O Hf Hf O O Hf Hf O O O Hf O O Hf O O Hf O O O O O Hf Hf O O Hf O O Hf O O Hf Hf O O O O O O O O O O O Hf O O O O Lu Lu O O Pm Lu Lu O O O O O O O O Lu Lu Pm O", "tags": "00011000001101010111011001100101111101110100111110001101111001001010101012121222221222212211211211212121112211121121212211221222211121121121112211111111111111111111", "positions_angstrom": [[0.76, 0.581, 5.803], [4.452, 4.374, 7.969], [8.65, 3.185, 6.692], [10.394, 1.337, 14.92], [9.216, 4.753, 10.434], [4.683, 7.5, 6.503], [5.706, 1.906, 5.896], [0.191, 9.733, 6.51], [2.17, 0.05, 5.151], [8.631, 1.666, 6.103], [5.858, 8.459, 9.897], [4.447, 7.667, 10.204], [9.533, 9.768, 7.652], [7.605, 5.197, 16.317], [4.379, 6.017, 5.89], [10.173, 3.915, 11.376], [1.183, 1.844, 6.728], [1.641, 0.334, 10.681], [7.617, 4.507, 10.82], [3.925, 3.261, 16.808], [5.341, 3.475, 5.631], [5.619, 9.878, 9.071], [3.734, 3.669, 12.042], [3.704, 10.429, 7.406], [3.813, 7.754, 7.858], [4.049, 7.804, 12.919], [9.608, 6.361, 10.596], [9.352, 4.511, 7.296], [2.787, 3.875, 5.992], [6.715, 4.613, 12.201], [4.206, 8.718, 5.512], [6.138, 9.366, 15.139], [10.267, 9.914, 9.088], [5.344, 6.683, 18.31], [7.529, 10.438, 18.21], [6.206, 8.878, 11.484], [7.197, 1.58, 5.353], [9.058, 7.441, 12.94], [3.184, 4.434, 9.03], [6.404, 6.112, 12.638], [8.646, 0.603, 7.346], [3.655, 4.139, 10.509], [1.56, 3.396, 6.94], [2.054, 3.38, 8.485], [3.15, 7.427, 9.264], [0.552, 2.094, 13.698], [10.216, 7.19, 11.859], [3.137, 0.881, 11.016], [1.927, 8.405, 9.657], [7.62, 7.162, 7.651], [9.89, 1.242, 5.11], [4.726, 0.668, 8.436], [4.848, 9.086, 12.456], [3.916, 10.16, 11.69], [8.622, 8.436, 7.648], [0.863, 9.498, 10.19], [6.924, 7.412, 9.185], [3.923, 1.342, 9.655], [3.156, 2.129, 12.043], [9.582, 4.357, 8.892], [0.354, 4.46, 6.661], [10.484, 8.813, 11.416], [4.675, 0.869, 5.176], [4.265, 4.461, 6.345], [7.476, 0.813, 12.796], [3.661, 10.243, 5.781], [2.556, 5.933, 9.148], [8.454, 5.859, 7.067], [7.518, 4.032, 13.492], [5.608, 1.663, 7.513], [5.358, 3.613, 12.292], [6.298, 7.531, 6.764], [2.471, 1.544, 19.775], [6.629, 1.514, 23.888], [7.661, 1.562, 20.143], [5.191, 1.513, 22.362], [6.285, 1.477, 18.71], [10.446, 5.008, 22.358], [6.303, 10.262, 22.075], [9.074, 5.007, 23.826], [3.777, 6.768, 21.882], [10.441, 1.512, 22.359], [4.943, 3.055, 18.198], [5.188, 8.514, 22.368], [3.775, 10.266, 21.88], [7.776, 10.261, 23.46], [9.035, 3.252, 21.874], [3.762, 6.698, 19.74], [7.779, 6.76, 23.46], [7.78, 3.257, 23.458], [5.192, 8.71, 16.253], [0.689, 4.949, 16.469], [3.818, 8.518, 23.84], [9.386, 4.162, 16.186], [7.456, 3.071, 18.051], [9.029, 6.762, 21.875], [3.557, 10.253, 19.768], [8.848, 10.272, 19.797], [1.377, 8.513, 23.887], [10.143, 5.003, 20.206], [2.526, 6.762, 23.464], [8.814, 3.313, 19.703], [6.312, 3.261, 22.067], [10.146, 1.492, 20.094], [10.243, 6.836, 18.333], [3.572, 3.284, 19.815], [1.063, 3.26, 22.067], [6.635, 5.009, 23.888], [1.01, 5.164, 18.402], [9.151, 2.258, 15.553], [2.429, 8.513, 20.149], [2.528, 3.26, 23.461], [2.548, 3.363, 17.748], [10.119, 10.011, 18.14], [1.055, 6.762, 22.074], [4.963, 10.384, 18.295], [1.053, 10.263, 22.074], [8.828, 6.82, 19.777], [2.524, 10.264, 23.464], [9.07, 8.512, 23.83], [9.668, 5.033, 14.432], [6.169, 8.583, 18.261], [3.819, 1.513, 23.836], [3.784, 3.259, 21.878], [6.258, 4.889, 17.787], [6.304, 6.763, 22.076], [1.382, 5.01, 23.887], [10.44, 8.513, 22.36], [5.195, 5.01, 22.363], [2.122, 8.306, 15.172], [10.166, 3.388, 18.173], [10.204, 8.569, 20.262], [9.026, 10.263, 21.873], [4.918, 4.939, 20.2], [4.958, 1.534, 20.277], [6.63, 8.512, 23.89], [2.253, 10.037, 18.087], [7.645, 8.461, 19.848], [1.377, 1.516, 23.888], [2.322, 6.833, 18.232], [1.083, 8.444, 18.702], [7.7, 5.218, 19.339], [3.823, 5.011, 23.832], [9.069, 1.507, 23.833], [4.68, 4.631, 16.38], [8.685, 9.693, 16.497], [7.801, 6.236, 14.226], [4.924, 8.503, 20.132], [2.859, 4.538, 13.08], [3.036, 10.129, 15.8], [0.945, 1.471, 18.252], [0.609, 4.101, 13.138], [7.371, 8.507, 14.51], [6.868, 0.197, 15.726], [7.753, 7.993, 17.22], [0.978, 1.066, 16.112], [2.416, 4.932, 19.902], [1.01, 6.512, 12.527], [9.708, 10.358, 14.597], [4.098, 2.023, 15.825], [2.616, 6.778, 13.882], [8.562, 9.608, 12.957], [6.537, 2.054, 14.2], [5.195, 9.901, 13.879]]}, "structure_after_r2SCAN": {"cell_angstrom": [10.5, 10.5, 29.0], "elements": "Si O O Si Si Si Si O O Si Si O Si O O O O O O Si O O Si O O O O Si O Si O Si O O O O O O Si O O O Si O Si O Si Si O Si O Si Si O O Si O O O O O O O Si O Si O O O O O O O O O Hf Hf Hf O O O Hf O Hf O Hf O Hf Hf Hf O O O Hf O O Hf Hf O O Hf Hf O O O Hf O O Hf O O Hf O O O O O Hf Hf O O Hf O O Hf O O Hf Hf O O O O O O O O O O O Hf O O O O Lu Lu O O Pm Lu Lu O O O O O O O O Lu Lu Pm O", "tags": "00011000001101010111011001100101111101110100111110001101111001001010101012121222221222212211211211212121112211121121212211221222211121121121112211111111111111111111", "positions_angstrom": [[0.76, 0.581, 5.803], [4.452, 4.374, 7.969], [8.65, 3.185, 6.692], [10.967, 0.964, 14.512], [9.49, 4.683, 10.481], [4.683, 7.5, 6.503], [5.706, 1.906, 5.896], [0.191, 9.733, 6.51], [2.17, 0.05, 5.151], [8.631, 1.666, 6.103], [5.845, 8.419, 9.867], [4.449, 7.606, 10.234], [9.533, 9.768, 7.652], [8.364, 4.765, 16.282], [4.379, 6.017, 5.89], [10.556, 3.775, 11.219], [1.183, 1.844, 6.728], [1.738, 0.314, 10.663], [7.947, 4.506, 11.005], [4.678, 2.653, 16.438], [5.341, 3.475, 5.631], [5.601, 9.844, 9.06], [4.105, 3.575, 12.004], [3.704, 10.429, 7.406], [3.813, 7.754, 7.858], [4.109, 8.002, 13.287], [9.978, 6.259, 10.663], [9.352, 4.511, 7.296], [2.787, 3.875, 5.992], [7.073, 4.492, 12.4], [4.206, 8.718, 5.512], [6.601, 9.276, 14.888], [10.283, 9.894, 9.1], [6.155, 6.118, 17.84], [8.422, 9.727, 17.802], [6.255, 8.766, 11.441], [7.197, 1.58, 5.353], [9.585, 7.278, 13.072], [3.218, 4.39, 9.061], [6.768, 5.949, 12.966], [8.646, 0.603, 7.346], [3.82, 4.088, 10.499], [1.56, 3.396, 6.94], [2.054, 3.38, 8.485], [3.179, 7.372, 9.255], [0.985, 1.843, 13.312], [10.646, 7.048, 11.916], [3.241, 0.836, 11.032], [1.999, 8.427, 9.498], [7.62, 7.162, 7.651], [9.89, 1.242, 5.11], [4.726, 0.668, 8.436], [5.0, 9.072, 12.462], [3.988, 10.076, 11.693], [8.622, 8.436, 7.648], [0.974, 9.486, 10.119], [6.927, 7.38, 9.174], [3.964, 1.339, 9.658], [3.421, 2.084, 12.036], [9.582, 4.357, 8.892], [0.354, 4.46, 6.661], [10.774, 8.661, 11.357], [4.675, 0.869, 5.176], [4.265, 4.461, 6.345], [7.854, 0.691, 12.533], [3.661, 10.243, 5.781], [2.578, 5.884, 9.195], [8.454, 5.859, 7.067], [7.85, 3.748, 13.59], [5.608, 1.663, 7.513], [5.704, 3.503, 12.242], [6.298, 7.531, 6.764], [3.335, 0.902, 19.391], [7.594, 0.852, 23.421], [8.6, 0.873, 19.682], [6.156, 0.851, 21.895], [7.183, 0.802, 18.27], [11.411, 4.346, 21.891], [7.268, 9.6, 21.608], [10.039, 4.345, 23.359], [4.742, 6.106, 21.415], [11.406, 0.85, 21.892], [5.702, 2.258, 17.737], [6.153, 7.852, 21.9], [4.74, 9.604, 21.412], [8.741, 9.599, 22.993], [10.0, 2.591, 21.407], [4.593, 6.088, 19.246], [8.744, 6.098, 22.993], [8.744, 2.596, 22.991], [5.695, 8.398, 15.875], [1.514, 4.331, 15.941], [4.782, 7.856, 23.373], [10.061, 3.718, 15.893], [8.246, 2.482, 17.71], [9.994, 6.101, 21.408], [4.411, 9.6, 19.319], [9.816, 9.566, 19.311], [2.342, 7.851, 23.42], [11.131, 4.348, 19.753], [3.491, 6.101, 22.997], [9.67, 2.668, 19.29], [7.277, 2.599, 21.6], [11.078, 0.801, 19.634], [11.118, 6.136, 17.794], [4.434, 2.59, 19.4], [2.027, 2.598, 21.6], [7.6, 4.347, 23.42], [1.941, 4.464, 17.912], [9.791, 1.776, 15.328], [3.357, 7.828, 19.408], [3.493, 2.598, 22.994], [3.301, 2.75, 17.372], [10.961, 9.382, 17.58], [2.02, 6.1, 21.607], [5.885, 9.706, 17.986], [2.018, 9.602, 21.606], [9.844, 6.114, 19.352], [3.489, 9.602, 22.997], [10.034, 7.851, 23.363], [10.146, 4.76, 14.228], [7.012, 7.956, 17.818], [4.784, 0.851, 23.369], [4.749, 2.597, 21.411], [6.992, 4.223, 17.645], [7.269, 6.102, 21.609], [2.347, 4.348, 23.42], [11.405, 7.851, 21.893], [6.16, 4.348, 21.896], [2.324, 7.775, 15.589], [10.978, 2.784, 17.73], [11.155, 7.905, 19.739], [9.99, 9.601, 21.406], [5.901, 4.234, 19.608], [5.879, 0.925, 19.847], [7.594, 7.85, 23.423], [3.139, 9.583, 17.58], [8.586, 7.693, 19.197], [2.342, 0.854, 23.421], [3.236, 6.066, 17.669], [1.985, 7.779, 17.856], [8.617, 4.538, 19.084], [4.788, 4.35, 23.365], [10.034, 0.845, 23.366], [5.475, 4.008, 16.093], [9.417, 9.224, 15.969], [8.318, 6.177, 14.46], [5.846, 7.842, 19.736], [3.302, 4.431, 13.108], [3.568, 9.664, 15.345], [1.787, 0.877, 17.822], [1.076, 3.888, 12.956], [7.698, 8.475, 14.052], [7.423, 0.01, 15.597], [8.354, 7.469, 16.36], [1.636, 0.556, 15.584], [3.354, 4.31, 19.488], [1.506, 6.417, 12.498], [10.252, 10.039, 14.086], [4.693, 1.465, 15.382], [2.936, 6.415, 14.07], [8.825, 9.425, 12.553], [6.916, 1.808, 14.046], [5.581, 9.986, 13.743]]}, "notes_on_the_results": {"known_limit": "Where our DFT code holds a lanthanide's 4f shell in the core, it uses pslibrary's PAW files with an added f projector. That projector was set by agreement with VASP, so a repeat in VASP isn't wholly independent. "}, "run_times": ["melt and quench of 2 cells with the learned potential PET-MAD, 64 runs (164 atoms): 2,552 to 5,030 s each on 4 vCPUs (AMD EPYC, Intel Xeon).", "r²SCAN relaxation in our DFT code, 128 runs (164 atoms): 147 to 1,136 s each on 16 vCPUs (AMD EPYC, Intel Xeon).", "HSE06 single point in our DFT code, 4 runs (164 atoms): 464 to 1,301 s each on 16 vCPUs (AMD EPYC, Intel Xeon)."]}